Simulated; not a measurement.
{"formula": "Pt2O3", "space_group": "Cmmm", "property": "band gap", "method": {"name": "HSE06, without phonons or spin–orbit coupling, but for the values that name the coupling", "program": "dft", "known_error": "In our tests HSE06 closed several narrow gaps, of up to 0.3 eV, and an optical one of 0.75 eV. A zero can also be false where the real crystal has a lower symmetry."}, "notes": ["The calculation keeps the crystal's symmetry, so it could miss a gap that needs orbitals or charges to order, or atoms to pair."], "structure": {"cell": {"a": 7.483, "b": 10.132, "c": 3.111}, "sites": [["Pt", "2a", 0, 0, 0], ["Pt", "2b", 0.5, 0, 0], ["Pt", "4f", 0.25, 0.25, 0.5], ["O", "4j", 0, 0.1371, 0.5], ["O", "8p", 0.1944, 0.3687, 0]], "relaxed_in": "r²SCAN", "starting_structure": "a calculated one from the Alexandria database"}, "values": {"band_gap_eV": 0.0, "band_gap_with_spin_orbit_eV": 0.0}, "ground_state": {"method": "r²SCAN", "program": "dft", "energy_above_hull_meV_per_atom": 124, "band_gap_eV": 0.0, "band_gap_with_spin_orbit_eV": 0.0, "magnetic_order": "none"}, "notes_on_the_results": {"notes": ["When HSE06 is made self-consistent with spin–orbit coupling, there is still no gap."]}, "run_times": {"this_property": ["HSE06 single point with band energies (10 atoms, 150 k-points, bands at 13 k-points): 26 s on 16 vCPUs (AMD EPYC).", "HSE06 single point (10 atoms, 150 k-points): 13 s on 16 vCPUs (AMD EPYC).", "r²SCAN+SOC single point with band energies (10 atoms, 256 k-points, with a search for the band edges over many further k-points): 15 s on 16 vCPUs (AMD EPYC).", "HSE06+SOC single point with band energies (10 atoms, 150 k-points, bands at 2 k-points): 3.1 min on 16 vCPUs (AMD EPYC).", "Together these used 64 vCPU-minutes."]}}